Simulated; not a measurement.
{"title": "A matched pair for the selective deposition of Mo: MoO₂Cl₂, with aniline as the inhibitor, on O-covered W and on HfO₂", "precursor": "MoO₂Cl₂ [dichlorodioxomolybdenum]", "inhibitor": "aniline", "co-reactant": "H₂ [hydrogen]", "series": ["Selective deposition: MoO₂Cl₂ [dichlorodioxomolybdenum], after aniline, on two surfaces. The first is each member in turn, and the second is amorphous HfO₂ with 6.7 OH per nm²"], "method": "Plane-wave PAW DFT, on periodic slabs. Learned potentials quenched any glass and proposed the poses and paths, and r²SCAN+rVV10 refined the lowest, so it gives the structures, bond lengths and charges. The other functionals' energies are single points on those structures, with hybrids only where the slab has a gap. A lower pose or path may exist, and only a few sorts of first reaction were searched. On a layer those were up to three sorts at what is left of the surface, and one attack on the inhibitor.", "known_errors": "Such calculations failed our test of whether they predict a measured selectivity. A kinetic rule, which we fixed beforehand, turned their energies into a call of growth on one surface, on the other, or with no selectivity. It was right for 22 of 50 published cases (44%), where always saying “no selectivity” is right for 25. Of the 25 selective cases it got 6 and had 3 backwards, and it called 9 of the other 25 selective. Where all the functionals agreed it was right for 19 of 38. On 24 further cases it got 11, as does that same guess. This tests the slabs, the energies and that rule together, and says nothing of any one energy's accuracy. The simpler comparisons of rates that are given here weren't tested themselves, and neither they nor the methods' agreement should be read as a forecast of whether or where a film grows. Each surface is one small, ideal patch, which is taken to stay as it is. A rate is that of the most reactive site that was found, however scarce, so a face with few such sites can seem as reactive as one with many. Steps, grain boundaries, dirt, later reactions, the precursor's decomposition in the gas and the growth of nuclei are left out, so a ratio of first steps' rates isn't a film's selectivity. This method's transition states missed our check against measurements: r²SCAN+rVV10 put 18 of 19, mostly of small molecules on silicon and metals, lower against the gas than experiments do, and was off by 0.38 eV on average (76% of their mean size, or 3.7 decades in a rate at 250 °C), and rev-vdW-DF2 by 0.30 eV (59%). A second check judged r²SCAN+rVV10's mean errors by pass marks that we fixed beforehand. Its measurements are mostly of small molecules, and its desorptions mostly of weakly bound ones, near 200 K. The 55 free-energy barriers to desorption from metals were 22% off, mostly too high, which passes, but is no better than guessing one value for all (rev-vdW-DF2 was 30% off, mostly too low, and misses). Without Au and Ag r²SCAN+rVV10's error is 32%, which would miss. The 31 on bare oxides and graphite were 18% off, which passes (rev-vdW-DF2 was 29% off, and misses). The 20 prefactors of desorption were 1.5 decades off, mostly too high, which only just passes, but is no better than guessing one value for all. The 16 free-energy barriers to a first reaction on metals were 26% off, mostly too low, which misses (rev-vdW-DF2 was 26% off, mostly too low, and misses). The 14 free-energy barriers to a layer's decomposition on metals were 51% off, mostly too high, which misses, and is no better than guessing one value for all (rev-vdW-DF2 was 50% off, and misses). The worst was four times too high, in a perfect layer that left its fragments no free site, and 3 more layers gave no value. The 10 chances that a precursor reacts at a collision were 4.2 decades off, too high in 8, which misses, and is no better than guessing one value for all (rev-vdW-DF2 was 4.0 decades off, too high in 8, and misses). About half of those references are our estimates from the dose that saturates a face, whereas the calculation is for its best site. The 12 chances that H₂ or CH₄ reacts at a collision with a metal were 1.6 decades off, too high in 12, which passes (rev-vdW-DF2 was 1.0 decades off, too high in 10, and passes). The 43 full layers' densities were 27% off, which misses. On metals the outcome was right for 42 of 43 molecules that react on heating, and 18 of 27 that leave whole, which misses. Another 5 of its slowest cases hadn't ended. No rate was checked for a precursor of Mo, Ru or Hf, on a native oxide, or for any precursor on a layer.", "definitions": "Energies are electronic ones, in eV, with no zero-point term. A binding energy, a top and a reaction energy count from the surface and the molecule apart, and are negative where they lie lower. A reaction's top is its highest saddle, or what stands in for one, and its products may lie higher still. Its barrier is that top above the whole molecule's bound state, as it's given. No barrier was searched between that state and the gas or a path's start, so the desorption barrier is taken as the binding's size. A reaction's values are those of the site where its path was followed, and its product may lie lower at another. A table of the fastest reaction's rates takes each method's own fastest at each temperature. But on a layer each reaction's way in from the gas was followed too, and gives the top where it's the harder step. A layer's loss counts from the intact layer, with any co-reactant apart. It's that of one of the better-held molecules, so a weaker one may go sooner, and the last ones later. A method that has no value for it is given r²SCAN+rVV10's in the fates. Those and the uptakes are a freshly dosed layer's, before any co-reactant. A star marks what is bound to the surface, and ·H a molecule or ligand that has taken up a hydrogen.", "rates": {"about": "Rates are by transition-state theory, from each named method's energies on r²SCAN+rVV10's structures, with a value for each temperature. The spread is the range of the methods' logarithms. rev-vdW-DF2 and optB88-vdW are close kin, so their agreement shows little. Gases are ideal, with their translation, rigid rotation, symmetry number and spin. Calculated vibrations are r²SCAN+rVV10's harmonic ones, of the whole molecule and of the surface's light atoms that it engages. A small imaginary one counts as real, and any under 50 cm⁻¹ is raised to that. Vibrations from the clean face are r²SCAN+rVV10's harmonic ones for the same sort of state without the inhibitor, so they leave out any entropy that crowding takes. Estimated vibrations come from a rule of ours, which turns a gas's rigid motions into soft vibrations and is fitted to calculated ones, so their prefactors are only typical ones. On 919 calculated states, most of them outside that fit, it misses the free energy's thermal part by 12% on average (about 13-fold in a rate at 280 °C), and by far more with bulky ligands, so it's shifted to match a like calculated state where there is one. Every site is taken to cover 0.2 nm², to match the calculated one, to ignore its neighbours and to trap each molecule that strikes it while it's empty. Desorption follows from that by detailed balance. “At once” marks a constant over kT/h, about 10¹³ s⁻¹, where this theory fails and no spread is given. A reaction's rate is how fast an unreacted site is converted for good, if that were its only reaction. A product can fall back until its by-product leaves, or until a further step uses it up, which is assumed to take a second. Only the time that a site spends unreacted is counted, so a rate can exceed that step's. A layer's group that leaves as a molecule counts as lost only once it's in the gas. An H atom that splits off an arriving molecule on a metal is assumed not to return. The rate includes the wait for a molecule, so it can't exceed the collisions, and methods that all reach that limit may still differ on the barrier. Tunnelling, other conformers and a weakly bound molecule's free gliding are left out, so the spread isn't the whole error. These are single steps on an ideal face, and not rates of growth.", "celsius": [250, 400, 550], "pressures_Pa": {"precursor": 10, "inhibitor": 100, "co-reactant": 100}}, "surfaces": {"O-covered W": {"is": "W(110), with half a layer of O in threefold hollows (2×1)", "work_function_eV": {"r²SCAN+rVV10": 5.13}}, "HfO₂": {"is": "amorphous HfO₂ with 6.7 OH per nm²", "note": "This is one patch of 1.2 nm² of one glass, whose sites differ from each other and from other patches'.", "slab's_band_edges_from_the_vacuum_eV": {"r²SCAN+rVV10": {"highest_filled": -5.69, "lowest_empty": -1.4}, "HSE06-D3(BJ)": {"highest_filled": -6.39, "lowest_empty": -1.07}}}}, "precursor_on_the_clean_surfaces": {"O-covered W": {"cell": "1.13 nm², 72 atoms before the gas, 3×3 k-points and 540 eV", "doubts": ["Some of these results are doubtful; see the notes after them."], "whole_molecule": {"held_by": "3 bonds between its Mo and the face's W, 5 bonds between its O and the face's W and 1 bond between its Mo and the face's O", "shortest_distances_Å": {"its Mo to the face's W": 2.63, "its O to the face's W": 2.08, "its Mo to the face's O": 2.23}, "its_most_stretched_bond": "Mo–O, by 24%", "bader_charge_of_the_bound_molecule_e": -1.37, "binding_energy_eV": {"r²SCAN+rVV10": -2.5, "rev-vdW-DF2": -2.07, "optB88-vdW": -2.03, "spread": "0.47 eV (19%)"}, "vibrations": "calculated", "desorption": {"log10_prefactor_per_second_at_400_C": 18.5, "log10_rate_constant_per_second": {"r²SCAN+rVV10": [-4.4, 0.7, 3.9], "rev-vdW-DF2": [-0.3, 3.9, 6.5], "optB88-vdW": [0.0, 4.2, 6.7], "spread": [4.4, 3.5, 2.8]}}}, "fastest_reaction_by_r²SCAN+rVV10_at_400_C": {"equation": "MoO₂Cl₂ → MoO₂Cl* + Cl*", "doubts": ["Some of these results are doubtful; see the notes after them."], "sort": "scission of its Mo–Cl bond", "lengths_at_its_top_Å": {"Mo–Cl, parting": 2.57}, "bader_charge_of_the_gas's_atoms_at_its_end_e": -1.13, "barrier_eV": {"r²SCAN+rVV10": 0.24, "rev-vdW-DF2": 0.31, "optB88-vdW": 0.24, "spread": "0.07 eV (29%)"}, "reaction_energy_eV": {"r²SCAN+rVV10": -2.91, "rev-vdW-DF2": -2.43, "optB88-vdW": -2.37, "spread": "0.54 eV (19%)"}, "vibrations": "calculated", "log10_prefactor_per_second_at_400_C": 13.4, "notes_on_the_results": {"doubts": ["By r²SCAN+rVV10 at 400 °C its product mostly falls back, so its rate rests on the assumed further step, and would be higher if that is quicker.", "Its reaction energy is that of a lower form of the product, to which no way was calculated."]}}, "log10_rate_of_the_fastest_reaction_per_site_per_second": {"r²SCAN+rVV10": [4.0, 3.5, 2.8], "rev-vdW-DF2": [3.8, 3.0, 0.3], "optB88-vdW": [3.6, 2.7, -0.1], "spread": [0.4, 0.8, 2.9]}, "other_reactions": [{"equation": "MoO₂Cl₂ → MoOCl₂* + O*", "doubts": ["Some of these results are doubtful; see the notes after them."], "r²SCAN+rVV10": {"reaction_energy_eV": -2.69}, "notes_on_the_results": {"doubts": ["At 400 °C its product mostly falls back.", "One of its bonds parts where no saddle was located, so its saddle is that of another stage."]}}], "notes_on_the_results": {"doubts": ["The bound molecule has a bond far longer than in the gas (Mo–O, by 24%), so it's only loosely called whole."]}}, "HfO₂": {"cell": "1.19 nm², 105 atoms before the gas, 1×1 k-points and 540 eV", "doubts": ["Some of these results are doubtful; see the notes after them."], "whole_molecule": {"held_by": "2 bonds between its Mo and the face's O, 1 bond between its O and the face's Hf, 1 hydrogen bond between its Cl and the face's H and 1 hydrogen bond between its O and the face's H", "shortest_distances_Å": {"its Mo to the face's O": 2.07, "its O to the face's Hf": 2.21, "its Cl to the face's H": 2.14}, "its_most_stretched_bond": "Mo–Cl, by 9%", "bader_charge_of_the_bound_molecule_e": -0.22, "binding_energy_eV": {"r²SCAN+rVV10": -1.92, "rev-vdW-DF2": -1.5, "optB88-vdW": -1.7, "HSE06-D3(BJ)": -1.88, "ωB97M-V": -1.86, "spread": "0.42 eV (22%)"}, "vibrations": "calculated", "desorption": {"log10_prefactor_per_second_at_400_C": 18.1, "log10_rate_constant_per_second": {"r²SCAN+rVV10": [0.8, 4.7, 7.1], "rev-vdW-DF2": [4.8, 7.8, 9.7], "optB88-vdW": [3.0, 6.4, 8.5], "HSE06-D3(BJ)": [5.0, 7.4], "ωB97M-V": [1.4, 5.1, 7.5]}}}, "fastest_reaction_by_r²SCAN+rVV10_at_400_C": {"equation": "O–H* + MoO₂Cl₂ → O–MoO₂Cl* + HCl", "doubts": ["Some of these results are doubtful; see the notes after them."], "sort": "exchange of its Cl with the face's O–H", "lengths_at_its_top_Å": {"O–H, parting": 1.37, "H–Cl, forming": 1.44, "Mo–O, forming": 1.89}, "barrier_eV": {"r²SCAN+rVV10": 0.59, "rev-vdW-DF2": 0.48, "optB88-vdW": 0.54, "HSE06-D3(BJ)": 0.46, "ωB97M-V": 0.71, "spread": "0.25 eV (42%)"}, "reaction_energy_with_the_by_product_in_the_gas_eV": {"r²SCAN+rVV10": -1.02, "rev-vdW-DF2": -0.77, "optB88-vdW": -0.89, "HSE06-D3(BJ)": -1.1, "ωB97M-V": -1.01, "spread": "0.33 eV (32%)"}, "the_same_with_the_product_settled_to_a_lower_form_which_the_rates_do_not_use_eV": {"r²SCAN+rVV10": -1.22, "rev-vdW-DF2": -0.93, "optB88-vdW": -1.05, "HSE06-D3(BJ)": -1.31, "ωB97M-V": -1.21, "spread": "0.38 eV (31%)"}, "desorption_barrier_of_the_by_product_eV": {"r²SCAN+rVV10": 0.36, "rev-vdW-DF2": 0.33, "optB88-vdW": 0.36, "HSE06-D3(BJ)": 0.38, "ωB97M-V": 0.28, "spread": "0.10 eV (28%)"}, "vibrations": "calculated", "log10_prefactor_per_second_at_400_C": 12.4, "notes_on_the_results": {"doubts": ["An approximate top stands in for its transition state, so its rate is rough.", "Its top is a saddle that a separate search of ours found, and wasn't converged again here."]}}, "log10_rate_of_the_fastest_reaction_per_site_per_second": {"r²SCAN+rVV10": [4.2, 4.2, 4.1], "rev-vdW-DF2": [4.2, 4.2, 4.0], "optB88-vdW": [4.2, 4.2, 4.1], "HSE06-D3(BJ)": [4.2, 4.2, 4.1], "ωB97M-V": [4.2, 4.2, 4.1], "spread": [0.0, 0.0, 0.1]}, "other_reactions": [{"equation": "MoO₂Cl₂ → MoO₂Cl* + Cl*", "doubts": ["Some of these results are doubtful; see the notes after them."], "r²SCAN+rVV10": {"reaction_energy_eV": -1.87}, "notes_on_the_results": {"doubts": ["At 400 °C its product mostly falls back.", "One of its bonds parts where no saddle was located, so its saddle is that of another stage.", "Its saddle is very loose, or another motion's."]}}, {"equation": "O–H* + MoO₂Cl₂ → O–MoOCl₂(OH)*", "doubts": ["Some of these results are doubtful; see the notes after them."], "r²SCAN+rVV10": {"reaction_energy_eV": -1.96}, "notes_on_the_results": {"doubts": ["At 400 °C its product mostly falls back.", "Its reaction energy is that of a lower form of the product, to which no way was calculated."]}}], "notes_on_the_results": {"doubts": ["D3's coefficients for Mo switch near these structures, by a step of about 0.09 eV for each such atom, so HSE06-D3(BJ)'s values are less sure."]}}}, "inhibitor_on_the_clean_surfaces": {"O-covered W": {"cell": "1.13 nm², 72 atoms before the gas, 3×3 k-points and 540 eV", "whole_molecule": {"held_by": "1 bond between its N and the face's W", "shortest_distances_Å": {"its N to the face's W": 2.38}, "its_most_stretched_bond": "N–C, by 4%", "bader_charge_of_the_bound_molecule_e": 0.15, "binding_energy_eV": {"r²SCAN+rVV10": -1.35, "rev-vdW-DF2": -1.18, "optB88-vdW": -1.31, "spread": "0.17 eV (13%)"}, "vibrations": "calculated", "desorption": {"log10_prefactor_per_second_at_400_C": 17.8, "log10_rate_constant_per_second": {"r²SCAN+rVV10": [6.2, 8.8, 10.4], "rev-vdW-DF2": [7.9, 10.1, 11.5], "optB88-vdW": [6.6, 9.1, 10.7], "spread": [1.7, 1.1]}}}, "fastest_reaction_by_r²SCAN+rVV10_at_400_C": {"equation": "aniline → NHPh* + H*, by N–H scission, with the H going to the face's O", "doubts": ["Some of these results are doubtful; see the notes after them."], "sort": "scission of its N–H bond at the face's O", "lengths_at_its_top_Å": {"N–H, parting": 1.47, "H–O, forming": 1.08}, "bader_charge_of_the_gas's_atoms_at_its_end_e": 0.17, "barrier_eV": {"r²SCAN+rVV10": 0.92, "rev-vdW-DF2": 0.88, "optB88-vdW": 0.91, "spread": "0.04 eV (4%)"}, "top_eV": {"r²SCAN+rVV10": -0.44, "rev-vdW-DF2": -0.31, "optB88-vdW": -0.4, "spread": "0.13 eV (30%)"}, "reaction_energy_eV": {"r²SCAN+rVV10": -0.84, "rev-vdW-DF2": -0.61, "optB88-vdW": -0.67, "spread": "0.23 eV (27%)"}, "vibrations": "calculated and estimated", "log10_prefactor_per_second_at_400_C": 12.7, "notes_on_the_results": {"doubts": ["By r²SCAN+rVV10 at 400 °C its H could return within a second, so its rate holds only if that H is carried off.", "Its reaction energy is that of a lower form of the product, to which no way was calculated."]}}, "log10_rate_of_the_fastest_reaction_per_site_per_second": {"r²SCAN+rVV10": [4.3, 3.4, 2.8], "rev-vdW-DF2": [3.1, 2.4, 2.0], "optB88-vdW": [3.9, 3.0, 2.5], "spread": [1.2, 1.0, 0.8]}, "other_reactions": [{"equation": "aniline → C₆H₆N* + H*, by C–H scission, on the face's metal atoms", "doubts": ["Some of these results are doubtful; see the notes after them."], "r²SCAN+rVV10": {"reaction_energy_eV": -1.36}, "notes_on_the_results": {"doubts": ["Its reaction energy is that of a lower form of the product, to which no way was calculated."]}}, {"equation": "aniline → NHPh* + H*, by N–H scission, on the face's metal atoms", "r²SCAN+rVV10": {"reaction_energy_eV": -1.94}}, {"equation": "aniline → C₆H₆N* + H*, by C–H scission, with the H going to the face's O", "r²SCAN+rVV10": {"top_eV": -0.14, "reaction_energy_eV": -0.38}, "notes_on_the_results": {"doubts": ["At 400 °C its product mostly falls back."]}}]}, "HfO₂": {"cell": "1.19 nm², 105 atoms before the gas, 1×1 k-points and 540 eV", "whole_molecule": {"held_by": "1 bond between its N and the face's Hf and 1 hydrogen bond between its H and the face's O", "shortest_distances_Å": {"its N to the face's Hf": 2.45, "its H to the face's O": 1.93}, "bader_charge_of_the_bound_molecule_e": 0.05, "binding_energy_eV": {"r²SCAN+rVV10": -1.4, "rev-vdW-DF2": -1.18, "optB88-vdW": -1.42, "HSE06-D3(BJ)": -1.54, "ωB97M-V": -1.5, "spread": "0.36 eV (26%)"}, "vibrations": "calculated", "desorption": {"log10_prefactor_per_second_at_400_C": 18.1, "log10_rate_constant_per_second": {"r²SCAN+rVV10": [6.0, 8.7, 10.4], "rev-vdW-DF2": [8.1, 10.3, 11.7], "optB88-vdW": [5.8, 8.6, 10.3], "HSE06-D3(BJ)": [4.7, 7.7, 9.6], "ωB97M-V": [5.1, 8.0, 9.8], "spread": [3.4, 2.6, 2.1]}}}, "fastest_reaction_by_r²SCAN+rVV10_at_400_C": {"equation": "OH* + aniline → NHPh* + H₂O", "sort": "condensation of its N–H with the face's O–H group", "lengths_at_its_top_Å": {"N–H, parting": 1.44, "H–O, forming": 1.11, "Hf–N, forming": 2.28}, "barrier_eV": {"r²SCAN+rVV10": 1.07, "rev-vdW-DF2": 1.0, "optB88-vdW": 1.08, "HSE06-D3(BJ)": 1.08, "ωB97M-V": 1.2, "spread": "0.20 eV (19%)"}, "top_eV": {"r²SCAN+rVV10": -0.33, "rev-vdW-DF2": -0.18, "optB88-vdW": -0.34, "HSE06-D3(BJ)": -0.45, "ωB97M-V": -0.29, "spread": "0.27 eV (82%)"}, "reaction_energy_with_the_by_product_in_the_gas_eV": {"r²SCAN+rVV10": 0.28, "rev-vdW-DF2": 0.39, "optB88-vdW": 0.29, "HSE06-D3(BJ)": 0.1, "ωB97M-V": 0.25, "spread": "0.29 eV (104%)"}, "desorption_barrier_of_the_by_product_eV": {"r²SCAN+rVV10": 0.63, "rev-vdW-DF2": 0.58, "optB88-vdW": 0.65, "HSE06-D3(BJ)": 0.58, "ωB97M-V": 0.6, "spread": "0.07 eV (11%)"}, "vibrations": "calculated", "log10_prefactor_per_second_at_400_C": 13.3}, "log10_rate_of_the_fastest_reaction_per_site_per_second": {"r²SCAN+rVV10": [2.0], "rev-vdW-DF2": [0.3, 1.0, 1.2], "optB88-vdW": [1.1, 1.8, 2.0], "HSE06-D3(BJ)": [2.4, 3.2, 2.9], "ωB97M-V": [1.2, 2.0]}, "other_reactions": [{"equation": "aniline → aniline*, which only swaps a proton with the face", "doubts": ["Some of these results are doubtful; see the notes after them."], "r²SCAN+rVV10": {"reaction_energy_eV": -1.37}, "notes_on_the_results": {"doubts": ["At 400 °C its product mostly falls back.", "Its saddle is very loose, or another motion's.", "Bonds other than its own changed too, and the energies include that.", "Its product is the whole molecule again, so its energy is no scission's, and its rate is only that of the swap."]}}]}}, "inhibitor_layers": {"O-covered W": {"form": "a layer of C₆H₆N from aniline, held by N–W bonds (aniline → C₆H₆N* + ½ H₂)", "molecules_in_the_cell": 6, "molecules_per_nm2": 3.5, "height_Å": 4.8, "bonds_to_the_face": {"N–W": {"for_each_molecule": 2.0, "mean_Å": 2.19}}, "share_of_the_face_hidden_from_above": 0.97, "widest_opening_from_above_Å": 0.4, "widest_opening_with_one_missing_Å": 4.4, "energy_of_adding_the_first_eV": {"r²SCAN+rVV10": -1.37, "rev-vdW-DF2": -1.18, "optB88-vdW": -1.26, "spread": "0.19 eV (14%)"}}, "HfO₂": {"form": "a layer of C₆H₆N from aniline, held by N–Hf bonds, in place of some of the face's OH (aniline + OH* → C₆H₆N* + H₂O)", "molecules_in_the_cell": 5, "molecules_per_nm2": 4.2, "height_Å": 4.2, "bonds_to_the_face": {"N–Hf": {"for_each_molecule": 1.6, "mean_Å": 2.26}}, "share_of_the_face_hidden_from_above": 0.95, "widest_opening_from_above_Å": 1.2, "widest_opening_with_one_missing_Å": 2.3, "face's_protons_left_in_the_cell": {"O–H": 3}, "energy_of_adding_the_first_eV": {"r²SCAN+rVV10": 0.23, "rev-vdW-DF2": 0.34, "optB88-vdW": 0.24, "HSE06-D3(BJ)": 0.04, "ωB97M-V": 0.19, "spread": "0.30 eV (130%)"}, "loss_by_heat": {"equation": "C₆H₆N* + H* → aniline", "doubts": ["Some of these results are doubtful; see the notes after them."], "top_eV": {"r²SCAN+rVV10": 0.67, "rev-vdW-DF2": 0.63, "optB88-vdW": 0.62, "HSE06-D3(BJ)": 0.66, "ωB97M-V": 0.67, "spread": "0.05 eV (7%)"}, "reaction_energy_with_the_by_product_in_the_gas_eV": {"r²SCAN+rVV10": 1.11, "rev-vdW-DF2": 0.84, "optB88-vdW": 1.06, "HSE06-D3(BJ)": 1.26, "ωB97M-V": 1.13, "spread": "0.42 eV (38%)"}, "vibrations": "calculated and estimated", "log10_rate_per_molecule_per_second": {"r²SCAN+rVV10": [4.8, 7.6, 9.0], "rev-vdW-DF2": [6.7, 8.4, 9.4], "optB88-vdW": [4.2, 7.2, 9.0], "HSE06-D3(BJ)": [3.6, 6.8, 8.6], "ωB97M-V": [3.7, 6.9, 8.7], "spread": [3.1, 1.6, 0.8]}, "notes_on_the_results": {"doubts": ["A stretch of its way has no located saddle, and a higher one may lie there.", "Its top has no imaginary vibration among the atoms that were moved, so it's very flat, or needs more of the face to move.", "The layer is crowded, in that its weakest molecule gains 0.5 eV less than a lone one in r²SCAN+rVV10. Any one molecule's loss can relieve that, so a fast loss may only thin the layer."]}}, "loss_by_H₂": {"equation": "C₆H₆N* + H₂ → aniline + H*", "doubts": ["Some of these results are doubtful; see the notes after them."], "top_eV": {"r²SCAN+rVV10": 0.98, "rev-vdW-DF2": 1.0, "optB88-vdW": 1.02, "HSE06-D3(BJ)": 0.96, "ωB97M-V": 1.02, "spread": "0.06 eV (6%)"}, "reaction_energy_with_the_by_product_in_the_gas_eV": {"r²SCAN+rVV10": 1.56, "rev-vdW-DF2": 1.39, "optB88-vdW": 1.67, "HSE06-D3(BJ)": 1.59, "ωB97M-V": 1.56, "spread": "0.28 eV (18%)"}, "vibrations": "calculated", "log10_rate_per_molecule_per_second": {"r²SCAN+rVV10": [-6.9, -4.4, -3.0], "rev-vdW-DF2": [-6.7, -4.5, -3.0], "optB88-vdW": [-7.7, -4.7, -3.2], "HSE06-D3(BJ)": [-6.9, -4.2, -2.8], "ωB97M-V": [-7.1, -4.7, -3.2], "spread": [1.0, 0.5, 0.4]}, "notes_on_the_results": {"doubts": ["A path with a saddle 0.15 eV lower was passed over, for its poorer product or its other stages.", "The layer is crowded, in that its weakest molecule gains 0.5 eV less than a lone one in r²SCAN+rVV10. Any one molecule's loss can relieve that, so a fast loss may only thin the layer."]}}, "notes_on_the_results": {"doubts": ["At 200 °C, with the inhibitor at 100 Pa and what it gives off at 0.1 Pa, this layer's free energy is about 1.2 eV a cell above that of the clean face, by r²SCAN+rVV10 and a lone molecule's thermal terms. So it would fill only with more of the inhibitor, or less of that gas."]}}}, "precursor_on_a_full_layer": {"O-covered W": {"cell": "1.70 nm², with 186 atoms in the slab and its layer, 2×2 k-points and a cutoff of 540 eV", "whole_molecule": {"held_by": "no bond or hydrogen bond, going by distances", "shortest_distances_Å": {"its Mo to an inhibitor's H": 3.18}, "height_of_its_Mo_above_the_undisturbed_layer's_highest_heavy_atom_Å": 2.7, "bader_charge_of_the_bound_molecule_e": -0.21, "binding_energy_eV": {"r²SCAN+rVV10": -0.42, "rev-vdW-DF2": -0.33, "optB88-vdW": -0.46, "spread": "0.13 eV (31%)"}, "vibrations": "estimated", "desorption": {"log10_rate_constant_per_second": {"r²SCAN+rVV10": ["at once", "at once", "at once"], "rev-vdW-DF2": ["at once", "at once", "at once"], "optB88-vdW": ["at once", "at once", "at once"]}}}, "fastest_reaction_by_r²SCAN+rVV10_at_400_C": {"equation": "[C₆H₆N]* + MoO₂Cl₂ → Cl* + [C₆H₆N]MoO₂Cl, where the inhibitor's group is in square brackets", "doubts": ["Some of these results are doubtful; see the notes after them."], "sort": "an attack at the N that anchors the inhibitor, with a ligand going to the face's W", "lengths_at_its_top_Å": {"Mo–Cl, parting": 2.69, "Mo–N, forming": 2.82}, "barrier_eV": {"r²SCAN+rVV10": 1.41, "rev-vdW-DF2": 1.66, "optB88-vdW": 1.65, "spread": "0.25 eV (18%)"}, "top_eV": {"r²SCAN+rVV10": 0.99, "rev-vdW-DF2": 1.33, "optB88-vdW": 1.19, "spread": "0.34 eV (34%)"}, "reaction_energy_with_the_by_product_in_the_gas_eV": {"r²SCAN+rVV10": 0.28, "rev-vdW-DF2": 0.26, "optB88-vdW": 0.44, "spread": "0.18 eV (64%)"}, "vibrations": "estimated", "log10_prefactor_per_second_at_400_C": 11.8, "notes_on_the_results": {"doubts": ["Its saddle wasn't followed down to the reactants and the products.", "The surface without what leaves was built afresh from the undisturbed layer, which gave a lower form than the search's own. No path to that form was searched."]}}, "log10_rate_of_the_fastest_reaction_per_site_per_second": {"r²SCAN+rVV10": [-9.0, -9.4, -7.8], "rev-vdW-DF2": [-13.0, -11.9, -9.8], "optB88-vdW": [-11.6, -10.8, -9.0], "spread": [4.0, 2.5, 2.0]}}, "HfO₂": {"note": "These take the layer as given, though r²SCAN+rVV10 doesn't show it to stay at 250 or 400 or 550 °C.", "cell": "1.19 nm², with 160 atoms in the slab and its layer, 1×1 k-points and a cutoff of 540 eV", "doubts": ["Some of these results are doubtful; see the notes after them."], "not_searched": ["The clean face's reaction O–H* + MoO₂Cl₂ → O–MoOCl₂(OH)* wasn't searched here."], "whole_molecule": {"held_by": "hydrogen bonding of its O to an inhibitor's H", "shortest_distances_Å": {"its O to an inhibitor's H": 2.2}, "height_of_its_Mo_above_the_undisturbed_layer's_highest_heavy_atom_Å": -0.7, "bader_charge_of_the_bound_molecule_e": -0.09, "binding_energy_eV": {"r²SCAN+rVV10": -0.51, "rev-vdW-DF2": -0.35, "optB88-vdW": -0.58, "HSE06-D3(BJ)": -0.58, "spread": "0.23 eV (45%)"}, "vibrations": "estimated", "desorption": {"log10_rate_constant_per_second": {"r²SCAN+rVV10": [12.8, "at once", "at once"], "rev-vdW-DF2": ["at once", "at once", "at once"], "optB88-vdW": [12.2, "at once", "at once"], "HSE06-D3(BJ)": [12.2, "at once", "at once"]}}}, "fastest_reaction_by_r²SCAN+rVV10_at_400_C": {"doubts": ["Some of these results are doubtful; see the notes after them."], "sort": "exchange of its Cl with the face's O–H", "lengths_at_its_top_Å": {"O–H, parting": 1.41, "H–Cl, forming": 1.42, "Mo–O, forming": 1.82}, "barrier_eV": {"r²SCAN+rVV10": 0.57, "rev-vdW-DF2": 0.69, "optB88-vdW": 0.66, "HSE06-D3(BJ)": 0.83, "spread": "0.26 eV (46%)"}, "top_eV": {"r²SCAN+rVV10": 0.05, "rev-vdW-DF2": 0.34, "optB88-vdW": 0.08, "HSE06-D3(BJ)": 0.24, "spread": "0.29 eV"}, "reaction_energy_with_the_by_product_in_the_gas_eV": {"r²SCAN+rVV10": 0.06, "rev-vdW-DF2": 0.25, "optB88-vdW": 0.05, "HSE06-D3(BJ)": 0.14, "spread": "0.20 eV"}, "vibrations": "calculated and from the clean face and estimated", "log10_prefactor_per_second_at_400_C": 10.7, "notes_on_the_results": {"doubts": ["Its saddle wasn't followed down to the reactants and the products.", "In the learned potential its products didn't keep the equation's bonds while they lay together on the surface, so only their energy apart is given.", "Other bonds changed too, or an inhibitor was pushed up, and the energies include that."]}}, "log10_rate_of_the_fastest_reaction_per_site_per_second": {"r²SCAN+rVV10": [-2.1, -2.1, -2.0], "rev-vdW-DF2": [-4.9, -4.2, -3.8], "optB88-vdW": [-2.4, -2.3, -2.2], "HSE06-D3(BJ)": [-4.0, -3.5, -3.2], "spread": [2.8, 2.1, 1.8]}, "other_reactions": [{"doubts": ["Some of these results are doubtful; see the notes after them."], "notes_on_the_results": {"doubts": ["At 400 °C its product mostly falls back.", "Its saddle wasn't followed down to the reactants and the products."]}}, {"doubts": ["Some of these results are doubtful; see the notes after them."], "r²SCAN+rVV10": {"reaction_energy_with_the_by_product_in_the_gas_eV": -0.16}, "notes_on_the_results": {"doubts": ["Its saddle wasn't followed down to the reactants and the products.", "Its saddle is so flat that the precursor's and the reacting atoms' vibrations show no unstable mode, so it may be only a shoulder.", "Other bonds changed too, or an inhibitor was pushed up, and the energies include that."]}}], "notes_on_the_results": {"doubts": ["D3's coefficients for Mo switch near these structures, by a step of about 0.15 eV for each such atom, so HSE06-D3(BJ)'s values are less sure."]}}}, "precursor_on_a_layer_with_one_molecule_missing": {"O-covered W": {"cell": "1.70 nm², with 173 atoms in the slab and its layer, 2×2 k-points and a cutoff of 540 eV", "not_searched": ["No further reaction was searched, since in the learned potential the precursor reacts freely with the face itself."], "whole_molecule": {"held_by": "bonding of its O to the face's W, bonding of its Mo to the face's W and bonding of its Mo to the face's O", "shortest_distances_Å": {"its O to the face's W": 2.04}, "height_of_its_Mo_above_the_undisturbed_layer's_highest_heavy_atom_Å": -2.4, "bader_charge_of_the_bound_molecule_e": -1.06, "binding_energy_eV": {"r²SCAN+rVV10": -2.7, "rev-vdW-DF2": -2.13, "optB88-vdW": -2.31, "spread": "0.57 eV (21%)"}, "vibrations": "estimated", "desorption": {"log10_prefactor_per_second_at_400_C": 18.3, "log10_rate_constant_per_second": {"r²SCAN+rVV10": [-7.1, -1.4, 2.2], "rev-vdW-DF2": [-1.6, 2.8, 5.6], "optB88-vdW": [-3.3, 1.5, 4.5], "spread": [5.5, 4.2, 3.4]}}}, "fastest_reaction_by_r²SCAN+rVV10_at_400_C": {"equation": "MoO₂Cl₂ → its products* (Mo–O parted)", "doubts": ["Some of these results are doubtful; see the notes after them."], "sort": "the reaction of a pose as DFT relaxed it", "reaction_energy_eV": {"r²SCAN+rVV10": -2.4, "rev-vdW-DF2": -1.96, "optB88-vdW": -2.09, "spread": "0.44 eV (18%)"}, "vibrations": "estimated", "notes_on_the_results": {"doubts": ["No barrier was found on the path to its product. By r²SCAN+rVV10 at 400 °C its product mostly falls back, so its rate rests on the assumed further step, and would be higher if that is quicker.", "That nothing hinders its way from the gas is the learned potential's finding alone."]}}, "log10_rate_of_the_fastest_reaction_per_site_per_second": {"r²SCAN+rVV10": [-3.1, -2.3, -1.8], "rev-vdW-DF2": [-1.4, -2.6], "optB88-vdW": [-2.4, -1.8]}, "other_reactions": [{"equation": "MoO₂Cl₂ → MoO₂Cl* + Cl*", "doubts": ["Some of these results are doubtful; see the notes after them."], "r²SCAN+rVV10": {"reaction_energy_eV": -2.34}, "notes_on_the_results": {"doubts": ["At 400 °C its product mostly falls back.", "Its saddle wasn't followed down to the reactants and the products."]}}]}, "HfO₂": {"note": "These take the layer as given, though r²SCAN+rVV10 doesn't show it to stay at 250 or 400 or 550 °C.", "cell": "1.19 nm², with 149 atoms in the slab and its layer, 1×1 k-points and a cutoff of 540 eV", "doubts": ["Some of these results are doubtful; see the notes after them."], "not_searched": ["The clean face's reaction O–H* + MoO₂Cl₂ → O–MoOCl₂(OH)* wasn't searched here.", "The products of scission of its Mo–Cl bond were only the bound precursor, with a bridging ligand."], "whole_molecule": {"held_by": "bonding of its Mo to the face's O, bonding of its O to the face's Hf and bonding of its Cl to the face's Hf", "shortest_distances_Å": {"its Mo to the face's O": 2.04, "its O to the face's Hf": 2.38}, "height_of_its_Mo_above_the_undisturbed_layer's_highest_heavy_atom_Å": -4.0, "bader_charge_of_the_bound_molecule_e": -0.22, "binding_energy_eV": {"r²SCAN+rVV10": -1.29, "rev-vdW-DF2": -0.87, "optB88-vdW": -1.14, "HSE06-D3(BJ)": -1.29, "spread": "0.42 eV (33%)"}, "vibrations": "estimated", "desorption": {"log10_prefactor_per_second_at_400_C": 18.3, "log10_rate_constant_per_second": {"r²SCAN+rVV10": [6.0, 8.7, 10.5], "rev-vdW-DF2": [10.0, 11.9, 13.0], "optB88-vdW": [7.4, 9.8, 11.4], "HSE06-D3(BJ)": [6.0, 8.8, 10.5], "spread": [4.0, 3.2, 2.5]}}}, "fastest_reaction_by_r²SCAN+rVV10_at_400_C": {"doubts": ["Some of these results are doubtful; see the notes after them."], "sort": "exchange of its Cl with the face's O–H", "lengths_at_its_top_Å": {"O–H, parting": 1.4, "H–Cl, forming": 1.44, "Mo–O, forming": 1.89}, "barrier_eV": {"r²SCAN+rVV10": 1.26, "rev-vdW-DF2": 1.03, "optB88-vdW": 1.05, "HSE06-D3(BJ)": 1.28, "spread": "0.25 eV (20%)"}, "top_eV": {"r²SCAN+rVV10": -0.03, "rev-vdW-DF2": 0.16, "optB88-vdW": -0.09, "HSE06-D3(BJ)": -0.01, "spread": "0.25 eV"}, "reaction_energy_with_the_by_product_in_the_gas_eV": {"r²SCAN+rVV10": -0.41, "rev-vdW-DF2": -0.22, "optB88-vdW": -0.4, "HSE06-D3(BJ)": -0.64, "spread": "0.42 eV (102%)"}, "vibrations": "calculated and from the clean face and estimated", "log10_prefactor_per_second_at_400_C": 13.2, "notes_on_the_results": {"doubts": ["Its own way in had a hump, which isn't counted, since in the learned potential another pose gets to the face more easily. No path between the two was searched.", "In DFT its products didn't keep the equation's bonds while they lay together on the surface, so only their energy apart is given.", "Other bonds changed too, or an inhibitor was pushed up, and the energies include that."]}}, "log10_rate_of_the_fastest_reaction_per_site_per_second": {"r²SCAN+rVV10": [-0.7, -0.8, -0.9], "rev-vdW-DF2": [-2.5, -2.2, -2.0], "optB88-vdW": [-0.1, -0.3, -0.5], "HSE06-D3(BJ)": [-0.9, -1.0, -1.0], "spread": [2.4, 1.5]}, "notes_on_the_results": {"doubts": ["Other bonds changed too, or an inhibitor was pushed up, and the energies include that.", "D3's coefficients for Mo switch near these structures, by a step of about 0.14 eV for each such atom, so HSE06-D3(BJ)'s values are less sure."]}}}, "comparison": {"about": "These are calculated steps on ideal slabs, and no forecast of whether or where a film grows, even where the methods agree. A rule that we built on such steps called 22 of 50 published cases of selective deposition rightly (44%), where always saying “no selectivity” gets 25. What follows comes from the same states as the rates above. The precursor's uptake is how often an empty site gains it for at least a second. Where the bound molecule stays that long, every collision is assumed to count, less any that a calculated saddle before that state turns back. Otherwise it's the collisions times the chance of its likeliest reaction that leaves its central atom there. It has a range where a product can fall back or carry that atom off, or where the whole molecule, if it ignored its neighbours, would fill most sites but leaves within a second, as the further step that uses that state up takes a second or no time. Where r²SCAN+rVV10 has a by-product leave within that second, its calculated exit is the further step, and gives no range. By our own criterion the inhibitor stays where a lone molecule takes the layer's form within 100 s at 100 Pa, and then can't return to the gas within a second. A form that loses an H to a metal, or an acidic one to a bare metallic nitride's N or a metal's adsorbed O (whose hop to the metal is assumed), stays instead unless it's over 0.2 eV uphill in free energy, with that H adsorbed or gone as H₂ at 0.1 Pa, and always where we lack the H's energy. The layer is then taken to be complete, unless heat removes one of its molecules, or takes one over the top of a scission on a metal (other than a β hydrogen's), within a second, which may only thin it, and the precursor then has no rate. Nor has it where a form that wouldn't last crosses such a top, or loses one of two fragments other than H, sooner than it returns to the gas. Otherwise, where no form stays the surface is taken to be clean, though a few molecules may still break there, and where only another form does, whose layer wasn't calculated, the precursor has no rate. A layer is full by our own cut-off on what a further molecule gains, and a missing molecule's site is as it was before the inhibitor came. Further bonds, cross-links and reactions of a molecule's leftover ligands are left out, and only a few sorts of loss were searched. A form that has given off a by-product is assumed not to return, though on a hydroxylated oxide it might, by taking a neighbouring OH's proton.", "the_inhibitor's_fate": {"O-covered W": {"note": "These leave out its decomposition, which has no calculated rate.", "r²SCAN+rVV10": ["stays unless it decomposes", "stays unless it decomposes", "stays unless it decomposes"], "rev-vdW-DF2": ["stays unless it decomposes", "stays unless it decomposes", "stays unless it decomposes"], "optB88-vdW": ["stays unless it decomposes", "stays unless it decomposes", "stays unless it decomposes"]}, "HfO₂": {"r²SCAN+rVV10": ["thins or decomposes", "thins or decomposes", "thins or decomposes"], "rev-vdW-DF2": ["thins or decomposes", "thins or decomposes", "thins or decomposes"], "optB88-vdW": ["thins or decomposes", "thins or decomposes", "thins or decomposes"], "HSE06-D3(BJ)": ["thins or decomposes", "thins or decomposes", "thins or decomposes"], "ωB97M-V": ["thins or decomposes", "thins or decomposes", "thins or decomposes"]}}, "log10_of_the_precursor's_uptake_on_O-covered W_over_that_on_HfO₂": {"without the inhibitor": {"r²SCAN+rVV10": [0.0, 0.0, -0.9], "rev-vdW-DF2": [0.0, -0.8, "-3.7 to 0.1"], "optB88-vdW": [0.0, "-1.2 to 0.0", "-4.2 to 0.0"], "spread": [0.0, 1.2, 3.3]}}, "at_400_C": {"the inhibitor": "By r²SCAN+rVV10, on O-covered W the inhibitor stays unless it decomposes, and on HfO₂ it thins or decomposes. On O-covered W the layer's form lasts only if the H that it loses is carried off. On O-covered W no rate is given for the layer's loss by heat or H₂. On HfO₂ heat removes a better-held molecule of the layer in very roughly 10^-8 s (C₆H₆N* + H* → aniline, +1.1 eV). What that leaves can differ from the calculated gap.", "without the inhibitor": "By r²SCAN+rVV10, on O-covered W the precursor is taken up by reacting (MoO₂Cl₂ → MoO₂Cl* + Cl*), at about 10^4 s⁻¹. On HfO₂ the precursor is taken up by reacting (O–H* + MoO₂Cl₂ → O–MoO₂Cl* + HCl), at very roughly 10^4 s⁻¹. On HfO₂ the top is approximate, so the rate is rough. Its calculated uptake is within tenfold on the two by r²SCAN+rVV10 and rev-vdW-DF2, but left undecided between the two by optB88-vdW. It's over 1 s⁻¹ on both by all 3 methods."}}}